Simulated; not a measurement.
{"formula": "Gd2Mn3Sb4S12", "space_group": "P-1", "property": "magnetic ground state among collinear orders", "method": {"name": "r²SCAN", "program": "dft", "known_error": "On insulators without a U in our tests, it told rightly whether a magnet has a net moment or is an antiferromagnet in 124 of 135, missed measured ordered moments by 0.4 μB on average, and gave an order to 9 of 22 that really have none. Its competing phases and elements may have used one too. Put on one zero, their energies agreed within 0.13 meV per atom in nine of ten, but about one magnetic run in fifty ended in another state."}, "notes": ["The moments are spins alone, and a site's is that within a sphere whose radius is about 0.4 of its atom's shortest bond.", "A label such as Mn1 counts that element's sites, in the structure's order.", "The values with spin–orbit coupling rest on a further run, with no atom moved and the spins started along c. All the others leave it out."], "caution": "Some of these results are doubtful; see the notes after them.", "values": {"magnetic_order": "antiferromagnetic", "kind_of_order_is_decided_in_this_method": true, "net_moment_μB_per_formula_unit": 0.0, "site_moments_μB": {"Gd": [6.99, -6.99], "Mn1": [4.24, -4.24], "Mn2": [4.23, -4.23]}, "with_spin_orbit": {"sizes_of_spin_moments_μB": {"Gd": 6.96, "Mn": 4.23}}, "without_it_on_the_same_k_points": {"sizes_of_spin_moments_μB": {"Gd": 6.99, "Mn": 4.23}}, "list_of_orders": [{"order": "spins opposed in half of the Mn2–Mn2 pairs at 3.52 Å, all of the Mn1–Mn2 pairs at 4.53 Å, half of the Gd–Gd pairs at 4.70 Å and none of the Gd–Mn1 pairs at 3.99 Å", "energy_meV_per_magnetic_atom": -12.0}, {"order": "the ground state's order (spins opposed in half of the Mn2–Mn2 pairs at 3.52 Å, all of the Mn1–Mn2 pairs at 4.53 Å, half of the Gd–Gd pairs at 4.70 Å and all of the Gd–Mn1 pairs at 3.99 Å)", "energy_meV_per_magnetic_atom": -11.9}, {"order": "spins opposed in half of the Mn2–Mn2 pairs at 3.52 Å, none of the Mn1–Mn2 pairs at 4.53 Å, half of the Gd–Gd pairs at 4.70 Å and all of the Gd–Mn1 pairs at 3.99 Å", "energy_meV_per_magnetic_atom": -11.6}, {"order": "spins opposed in all of the Mn2–Mn2 pairs at 3.52 Å, all of the Mn1–Mn2 pairs at 4.53 Å, none of the Gd–Gd pairs at 4.70 Å and none of the Gd–Mn1 pairs at 3.99 Å", "energy_meV_per_magnetic_atom": -9.0}, {"order": "parallel spins", "energy_meV_per_magnetic_atom": 0}, {"order": "Gd opposed to Mn (spins opposed in none of the Mn2–Mn2 pairs at 3.52 Å, none of the Mn1–Mn2 pairs at 4.53 Å, none of the Gd–Gd pairs at 4.70 Å and all of the Gd–Mn1 pairs at 3.99 Å)", "energy_meV_per_magnetic_atom": 10.3}]}, "structure": {"cell": {"a": 3.862, "b": 10.185, "c": 12.117, "alpha": 93.62, "beta": 98.57, "gamma": 100.64}, "sites": [["Gd", "2i", 0.1138, 0.3468, 0.8625], ["Mn", "1a", 0, 0, 0], ["Mn", "2i", 0.2226, 0.9935, 0.3819], ["Sb", "2i", 0.2822, 0.7343, 0.8205], ["Sb", "2i", 0.4873, 0.3355, 0.5529], ["S", "2i", 0.0819, 0.4714, 0.6542], ["S", "2i", 0.1379, 0.0859, 0.1962], ["S", "2i", 0.1863, 0.8616, 0.544], ["S", "2i", 0.2685, 0.4446, 0.1008], ["S", "2i", 0.4173, 0.8174, 0.0249], ["S", "2i", 0.479, 0.198, 0.7136]], "relaxed_in": "r²SCAN", "starting_structure": "a measured one from the Crystallography Open Database"}, "ground_state": {"method": "r²SCAN", "program": "dft", "energy_above_hull_meV_per_atom": 14}, "notes_on_the_results": {"notes": ["By their coarse meshes of k-points, the list's energies can be several meV off.", "The crystal's relaxation began in space group C2/m with 21 atoms in the primitive cell, and didn't keep that symmetry.", "Mn spins are opposed in all of the Mn2–Mn2 pairs at 3.29 Å and in none at 3.56 Å. Gd spins are opposed in all of the Gd–Gd pairs at 3.86 Å and in all at 4.69 Å.", "This is the lowest state found from 26 collinear starts. The list's distances and energies, per Gd or Mn atom, are from rougher runs with fewer k-points, on the structure relaxed from parallel spins. With the two compared states relaxed and with the full k-points, this state lies 16.8 meV per Gd or Mn atom below parallel spins. The order that is lowest in the list has no final run to set against this one, so the pattern of the opposed spins is in doubt. The list leaves out further states, from −8.6 up.", "By our own fit to the orders' energies, the couplings compete. So a non-collinear order, which this search leaves out, may be lower on the undistorted crystal, although this order's distortion can make up for that.", "Without a U, the gap in r²SCAN of a compound with moments on an open d shell can be several times too narrow."]}}